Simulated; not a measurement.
{"formula": "InVF3", "space_group": "C2/m", "property": "Bader charges", "method": {"name": "r²SCAN+U+rVV10 (U = 1 eV on V), with Bader's analysis of the density", "program": "our DFT code", "known_error": "In our tests on over 100 crystals, our DFT code's and VASP's mean charges of an element differed by 0.01 e in the median, and by about 0.3 e at most, in perchlorates, where our DFT code's match a calculation with all the electrons."}, "notes": ["A Bader charge is not an oxidation state: in a salt it's usually smaller, and in an alloy it also counts how the atoms share the space.", "Our own script averages the atoms' charges, and gives any maximum of the density on a bond between two like atoms of a non-metal or metalloid to those atoms.", "The remaining notes are on the crystal's structure and ground state.", "In our tests on five chlorides and bromides, the gap in r²SCAN with a U was up to 1.5 eV too narrow. We have tested no fluoride, whose gap may be several eV too narrow.", "r²SCAN+U+rVV10 can choose the wrong magnetic order, or give one to a crystal that really has none."], "caution": "The crystal's structure or ground state is in some doubt; see the notes after the results.", "structure": {"cell": {"a": 9.675, "b": 4.147, "c": 8.734, "beta": 108.85}, "sites": [["In", "4i", 0.1464, 0, 0.3537], ["V", "4i", 0.3696, 0, 0.0603], ["F", "4i", 0.1411, 0, 0.9527], ["F", "4i", 0.3408, 0, 0.2776], ["F", "4i", 0.4044, 0, 0.8349]], "relaxed_in": "r²SCAN+U+rVV10 (U = 1 eV on V)", "starting_structure": "a calculated one from the Alexandria database"}, "values": {"mean_charges_e": {"In": 0.86, "V": 1.61, "F": -0.82}, "mean_basin_volumes_Å3": {"In": 29.8, "V": 9.9, "F": 14.4}}, "ground_state": {"method": "r²SCAN+U+rVV10", "program": "our DFT code", "energy_above_hull_meV_per_atom": 100, "magnetic_order": "antiferromagnetic"}, "notes_on_the_results": {"notes": ["The remaining notes are on the crystal's structure and ground state.", "The crystal's relaxation moved far from the starting structure.", "Another structure of this formula, one from Alexandria in space group Pm-3m, lies 40 meV per atom below the crystal."]}, "run_times": {"this_property": ["Our DFT code, r²SCAN+U+rVV10 single point with Bader charges (10 atoms, 240 k-points, spin-polarised): 24 s on 16 vCPUs (AMD EPYC)."]}}